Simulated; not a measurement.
{"formula": "Ag3RuO4", "space_group": "P4_122", "property": "magnetic ground state among collinear orders", "method": {"name": "r²SCAN", "program": "dft", "known_error": "On insulators without a U in our tests, it told rightly whether a magnet has a net moment or is an antiferromagnet in 124 of 135, missed measured ordered moments by 0.4 μB on average, and gave an order to 9 of 22 that really have none. Its competing phases and elements may have used one too. Put on one zero, their energies agreed within 0.13 meV per atom in nine of ten, but about one magnetic run in fifty ended in another state."}, "notes": ["The moments are spins alone, and a site's is that within a sphere whose radius is about 0.4 of its atom's shortest bond. That holds only a third to three quarters of a 4d or 5d ion's spin.", "A label such as O1 counts that element's sites, in the structure's order."], "caution": "Some of these results are doubtful; see the notes after them.", "values": {"magnetic_order": "antiferromagnetic", "kind_of_order_is_decided_in_this_method": true, "net_moment_μB_per_formula_unit": 0.0, "site_moments_μB": {"Ru": [1.45, -1.45], "O1": [0.14, -0.14], "O2": [0.17, -0.17]}, "list_of_orders": [{"order": "the ground state's order (spins opposed in none of the Ru–Ru pairs at 3.02 Å and all at 5.84 Å)", "energy_meV_per_magnetic_atom": -28}, {"order": "spins opposed in half of the Ru–Ru pairs at 3.02 Å and all at 5.84 Å", "energy_meV_per_magnetic_atom": -14.8}, {"order": "spins opposed in half of the Ru–Ru pairs at 3.02 Å and half at 5.84 Å", "energy_meV_per_magnetic_atom": -5.0}, {"order": "parallel spins", "energy_meV_per_magnetic_atom": 0}, {"order": "spins opposed in all of the Ru–Ru pairs at 3.02 Å and all at 5.84 Å", "energy_meV_per_magnetic_atom": 6.1}]}, "structure": {"cell": {"a": 7.138, "c": 8.384}, "sites": [["Ag", "4a", 0, 0.1888, 0], ["Ag", "4a", 0, 0.743, 0], ["Ag", "4b", 0.5, 0.7996, 0], ["Ru", "4b", 0.5, 0.2844, 0], ["O", "8d", 0.0967, 0.3077, 0.7369], ["O", "8d", 0.3063, 0.486, 0.9829]], "relaxed_in": "r²SCAN", "starting_structure": "a measured one from the Crystallography Open Database"}, "ground_state": {"method": "r²SCAN", "program": "dft", "energy_above_hull_meV_per_atom": 16}, "notes_on_the_results": {"notes": ["By their coarse meshes of k-points, the list's energies can be several meV off.", "Spins are parallel out to 5.20 Å, and opposed in all of the Ru–Ru pairs at 5.84 Å and in all at 6.17 Å. The spins form (110) layers 2.2 to 2.9 Å apart, two up and two down.", "This is the lowest state found from eight collinear starts. The list's distances and energies, per Ru, are from rougher runs with fewer k-points, on the structure relaxed from parallel spins. With the two compared states relaxed and with the full k-points, this state lies 29 meV per Ru below parallel spins. The list leaves out further states, from +0.2 up.", "Without a U, the gap in r²SCAN of a compound with moments on an open d shell can be several times too narrow.", "The ground state leaves out spin–orbit coupling, which is strong on Ru, and can change or remove the moments, and with them the order and any gap."]}}